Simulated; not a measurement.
{"formula": "CaNi2(P2O7)2", "space_group": "P1", "property": "electric field gradients and quadrupole couplings", "method": {"name": "r²SCAN+U (U = 2.4 eV on Ni)", "program": "our DFT code", "known_error": "In our tests on 74 crystals, none a known magnet or with a U, 83 quadrupole couplings lay typically 10% from the measured ones, but small ones can be far off, and in four salts with nearly degenerate d orbitals Fe's Mössbauer splittings were mostly 1.6 to 3 times too large."}, "notes": ["The gradients are for atoms at rest. Vzz is the tensor's principal value of largest size. A coupling is the size of eQVzz/h, for the isotope's tabulated quadrupole moment Q (Stone, IAEA, INDC(NDS)-0833, 2021). A site's number counts its element's sites in the structure's order.", "The gradients are those of the magnetic state, whose order, uneven filling of the orbitals or slight distortion can give a site a gradient or an asymmetry that the structure's symmetry forbids. Where it makes a site's atoms differ, the largest is given. An NQR line leaves out the hyperfine field of that order, which would split it.", "The remaining notes are on the crystal's structure and ground state.", "In our tests on oxides, the gap in r²SCAN with a U missed measured ones by 0.5 eV on average, and was about as often too wide as too narrow.", "r²SCAN+U can choose the wrong magnetic order, or give one to a crystal that really has none."], "caution": "Some of these results are doubtful; see the notes after them.", "structure": {"cell": {"a": 6.425, "b": 6.544, "c": 6.437, "alpha": 67.09, "beta": 88.53, "gamma": 84.12}, "sites": [["Ca", "1a", -0.0246, 0.0277, -0.0611], ["Ni", "1a", 0.2226, 0.1703, 0.387], ["Ni", "1a", 0.5112, 0.3751, 0.9662], ["P", "1a", 0.0057, 0.5015, 0.9343], ["P", "1a", 0.2468, 0.6386, 0.5059], ["P", "1a", 0.4892, 0.9058, 0.8459], ["P", "1a", 0.7313, 0.0556, 0.4269], ["O", "1a", 0.0703, 0.6469, 0.6802], ["O", "1a", 0.203, 0.4673, 0.4115], ["O", "1a", 0.1925, 0.3204, 0.0369], ["O", "1a", 0.2456, 0.8746, 0.3367], ["O", "1a", 0.2821, 0.0225, 0.7252], ["O", "1a", 0.4522, 0.5336, 0.6364], ["O", "1a", 0.4733, 0.6712, 1.0072], ["O", "1a", 0.5396, 0.2124, 0.3066], ["O", "1a", 0.5853, 0.0596, 0.9371], ["O", "1a", 0.6483, 0.8837, 0.6561], ["O", "1a", 0.8131, 0.922, 0.2889], ["O", "1a", 0.8247, 0.3775, 0.9159], ["O", "1a", 0.909, 0.1571, 0.4892], ["O", "1a", 0.9614, 0.6619, 0.0451]], "relaxed_in": "r²SCAN+U (U = 2.4 eV on Ni)", "starting_structure": "a calculated one from the Materials Project"}, "values": {"sites": {"Ca": {"Vzz_1e21_V_per_m2": 5.17, "asymmetry": 0.38, "isotope": "43Ca", "quadrupole_coupling_size_MHz": 5.1, "highest_NQR_line_MHz": 1.08}, "Ni1": {"Vzz_1e21_V_per_m2": 1.95, "asymmetry": 0.61, "isotope": "61Ni", "quadrupole_coupling_size_MHz": 7.66, "highest_NQR_line_MHz": 4.06}, "Ni2": {"Vzz_1e21_V_per_m2": 3.16, "asymmetry": 0.51, "isotope": "61Ni", "quadrupole_coupling_size_MHz": 12.4, "highest_NQR_line_MHz": 6.46}, "P1": {"Vzz_1e21_V_per_m2": 6.22, "asymmetry": 0.69}, "P2": {"Vzz_1e21_V_per_m2": -4.83, "asymmetry": 0.98}, "P3": {"Vzz_1e21_V_per_m2": 6.55, "asymmetry": 0.62}, "P4": {"Vzz_1e21_V_per_m2": 4.9, "asymmetry": 0.45}, "O1": {"Vzz_1e21_V_per_m2": 13.7, "asymmetry": 0.28, "Vzz_axis": "at 21° to its shortest bond (to P)", "isotope": "17O", "quadrupole_coupling_size_MHz": 8.51, "highest_NQR_line_MHz": 2.51}, "O2": {"Vzz_1e21_V_per_m2": -13.0, "asymmetry": 0.24, "Vzz_axis": "at 89° to its shortest bond (to P)", "isotope": "17O", "quadrupole_coupling_size_MHz": 8.02, "highest_NQR_line_MHz": 2.38}, "O3": {"Vzz_1e21_V_per_m2": 7.9, "asymmetry": 0.58, "Vzz_axis": "towards a neighbouring P", "isotope": "17O", "quadrupole_coupling_size_MHz": 4.89, "highest_NQR_line_MHz": 1.39}, "O4": {"Vzz_1e21_V_per_m2": 8.22, "asymmetry": 0.72, "Vzz_axis": "towards a neighbouring P", "isotope": "17O", "quadrupole_coupling_size_MHz": 5.09, "highest_NQR_line_MHz": 1.41}, "O5": {"Vzz_1e21_V_per_m2": 7.88, "asymmetry": 0.38, "Vzz_axis": "towards a neighbouring P", "isotope": "17O", "quadrupole_coupling_size_MHz": 4.88, "highest_NQR_line_MHz": 1.43}, "O6": {"Vzz_1e21_V_per_m2": -9.63, "asymmetry": 0.37, "Vzz_axis": "at 80° to its shortest bond (to P)", "isotope": "17O", "quadrupole_coupling_size_MHz": 5.96, "highest_NQR_line_MHz": 1.74}, "O7": {"Vzz_1e21_V_per_m2": 8.88, "asymmetry": 0.3, "Vzz_axis": "at 16° to its shortest bond (to P)", "isotope": "17O", "quadrupole_coupling_size_MHz": 5.5, "highest_NQR_line_MHz": 1.62}, "O8": {"Vzz_1e21_V_per_m2": 7.64, "asymmetry": 0.25, "Vzz_axis": "towards a neighbouring P", "isotope": "17O", "quadrupole_coupling_size_MHz": 4.73, "highest_NQR_line_MHz": 1.4}, "O9": {"Vzz_1e21_V_per_m2": 7.18, "asymmetry": 0.99, "isotope": "17O", "quadrupole_coupling_size_MHz": 4.44, "highest_NQR_line_MHz": 1.18}, "O10": {"Vzz_1e21_V_per_m2": 13.2, "asymmetry": 0.37, "Vzz_axis": "at 23° to its shortest bond (to P)", "isotope": "17O", "quadrupole_coupling_size_MHz": 8.16, "highest_NQR_line_MHz": 2.39}, "O11": {"Vzz_1e21_V_per_m2": -10.6, "asymmetry": 0.46, "Vzz_axis": "at 85° to its shortest bond (to P)", "isotope": "17O", "quadrupole_coupling_size_MHz": 6.55, "highest_NQR_line_MHz": 1.89}, "O12": {"Vzz_1e21_V_per_m2": 9.06, "asymmetry": 0.25, "Vzz_axis": "towards a neighbouring P", "isotope": "17O", "quadrupole_coupling_size_MHz": 5.61, "highest_NQR_line_MHz": 1.66}, "O13": {"Vzz_1e21_V_per_m2": 7.34, "asymmetry": 0.72, "Vzz_axis": "towards a neighbouring P", "isotope": "17O", "quadrupole_coupling_size_MHz": 4.54, "highest_NQR_line_MHz": 1.26}, "O14": {"Vzz_1e21_V_per_m2": 7.28, "asymmetry": 0.44, "Vzz_axis": "towards a neighbouring P", "isotope": "17O", "quadrupole_coupling_size_MHz": 4.51, "highest_NQR_line_MHz": 1.31}}}, "ground_state": {"method": "r²SCAN+U", "program": "our DFT code", "energy_above_hull_meV_per_atom": 109, "magnetic_order": "antiferromagnetic"}, "notes_on_the_results": {"notes": ["By Löwdin's projections, O1's p orbital along the axis of Vzz holds 1.48 electrons, and the two across it 1.81 each on average; O10's p orbital along the axis of Vzz holds 1.48 electrons, and the two across it 1.80 each on average; O2's p orbital along the axis of Vzz holds 1.84 electrons, and the two across it 1.54 each on average. These counts move charge from anions to cations, so they compare only between sites with like neighbours, and to about 0.03 electron. In our tests such counts followed large changes of a gradient, but not always those of about 10%.", "The gradient at Ni1 and Ni2 is less sure than the known error says. In our repeats of gradients over 0.3 × 10²¹ V/m² that passed our other checks, our DFT code's and VASP's sizes differed by over a quarter at 17 of 48 sites of Ni and 12 of 44 of Ir, against 4% of all others.", "Where the asymmetry is near 1, Vzz's sign and axis say little.", "The remaining notes are on the crystal's structure and ground state.", "The electrons with a U may settle in several states, and this is the lowest that a search found in this cell."]}, "run_times": {"this_property": ["Our DFT code, r²SCAN+U single point with electric field gradients (42 atoms, 90 k-points, spin-polarised): 2.1 min on 16 vCPUs (AMD EPYC).", "Our DFT code, r²SCAN+U single point (42 atoms, 90 k-points, spin-polarised): 2.2 min on 16 vCPUs (AMD EPYC).", "Together these used 69 vCPU-minutes."]}}